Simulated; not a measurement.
{"material": "amorphous Ge₂₆As₁₈Si₁₀S₄₆", "family": "chalcogenide glasses", "design": {"Ge": 26, "As": 18, "Sb": 0, "Si": 10, "Ga": 0, "chalcogens": {"S": 100}}, "nominal_atomic_percent": {"Ge": 26, "As": 18, "Si": 10, "S": 46.0}, "method": "A learned potential (a NEP fitted to r²SCAN-D3) cooled 16 melts of about 400 atoms from 1400 K at 0.5 K/ps in LAMMPS. The melts were cooled under 0.1 GPa, which was then released. The densities and neighbours are the potential's, at 300 K, over the 16 that stayed amorphous. The mean coordination counts an atom's neighbours, which lie within 1.18 times the sum of the covalent radii. The neighbours are counted in the same way. The rest are means over small cells, which the potential quenched faster. r²SCAN-D3 in the DFT code relaxed the atoms without spin, in a cell whose volume the potential had set, and HSE06 was run on the result. A gap lies between a cell's highest filled and lowest empty levels at Γ. The gap without tail states leaves about four orbitals per hundred atoms out of each band. The formation energy is from the elements' crystals, with no correction. The quench is many orders of magnitude faster than any real melt's, and the glass has no hydrogen or pores, so a deposited film may be denser or lighter. This composition may crystallise or unmix when it is really melted. In tests r²SCAN-D3 lowered the potential's resting cells by 20 to 75 meV/atom, so the potential's structures are approximate.", "check_against_measurements": {"summary": "This method's density was compared with 44 bulk chalcogenide glasses. It was 5% low on average and 12% low at worst, and a change between any two was off by 4.4% (root mean square). Between like glasses of one series it did no better than keeping the volume of an atom constant. The error follows the composition, for a reason that is unchecked. Ge–As–Se glasses with at most 25% Ge and at least 60% Se were 6 to 10% too light and GeS₂ 12%, while selenides with 33 to 40% Ge were within 2%, glasses with Ga within about 3%, and tellurides 0 to 5% too light. The number density is the same quantity over the known mean mass, so it has the same errors. No deposited film was compared, and nor was any gap, formation energy or coordination number.", "properties": {"density": {"bar": "met", "least_change_taken_as_resolved": "13%"}, "number density": {"bar": "met", "least_change_taken_as_resolved": "13%"}}}, "density_g_per_cm3": {"mean": 3.146, "standard_error": 0.009}, "atoms_per_nm3": {"mean": 37.953, "standard_error": 0.114}, "mean_coordination": {"mean": 2.857, "standard_error": 0.003}, "formation_energy_ev_per_atom": {"mean": -0.253, "standard_error": 0.006}, "r2scan_gap_ev": {"mean": 0.66, "standard_error": 0.075}, "r2scan_gap_without_tail_states_ev": {"mean": 1.731, "standard_error": 0.033}, "hse06_gap_ev": {"mean": 0.998, "standard_error": 0.091}, "hse06_gap_without_tail_states_ev": {"mean": 2.176, "standard_error": 0.041}, "each_glass_density_g_per_cm3": [3.205, 3.144, 3.091, 3.139, 3.104, 3.152, 3.139, 3.197, 3.175, 3.146, 3.096, 3.156, 3.193, 3.154, 3.173, 3.082], "neighbours": {"As": {"As": {"number": 1.861, "distance_angstrom": 2.495}, "Ge": {"number": 1.063, "distance_angstrom": 2.497}, "Si": {"number": 0.017, "distance_angstrom": 2.382}, "S": {"number": 0.129, "distance_angstrom": 2.272}}, "Ge": {"As": {"number": 0.736, "distance_angstrom": 2.497}, "Ge": {"number": 0.802, "distance_angstrom": 2.542}, "Si": {"number": 0.003, "distance_angstrom": 2.487}, "S": {"number": 2.084, "distance_angstrom": 2.323}}, "Si": {"As": {"number": 0.031, "distance_angstrom": 2.382}, "Ge": {"number": 0.008, "distance_angstrom": 2.487}, "Si": {"number": 0.009, "distance_angstrom": 2.587}, "S": {"number": 3.962, "distance_angstrom": 2.131}}, "S": {"As": {"number": 0.051, "distance_angstrom": 2.272}, "Ge": {"number": 1.178, "distance_angstrom": 2.323}, "Si": {"number": 0.861, "distance_angstrom": 2.131}}}, "small_cells": {"asked": 6, "relaxed": 6, "with_hse06": 6, "whose_relaxation_ended_early": 0, "with_crystalline_order": 0}, "run_times": ["a learned potential's quench at 0.5 K/ps in LAMMPS, 4 melts to a run, 4 runs (400 atoms): 5,071 to 6,707 s each on 4 vCPUs (AMD EPYC, Intel Xeon).", "a learned potential's quench of 6 small cells in LAMMPS (80 atoms): 286 s on 4 vCPUs (AMD EPYC).", "r²SCAN-D3 relaxation, 6 runs (78 to 80 atoms): 47 to 226 s each on 16 vCPUs (AMD EPYC, Intel Xeon).", "r²SCAN-D3 single point, 6 runs (78 to 80 atoms): 17 to 38 s each on 16 vCPUs (AMD EPYC, Intel Xeon).", "HSE06 single point, 6 runs (78 to 80 atoms): 23 to 70 s each on 16 vCPUs (AMD EPYC, Intel Xeon)."]}